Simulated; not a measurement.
{"formula": "Ba2NbO(PO4)2F", "space_group": "P2_1", "property": "effective masses", "method": {"name": "r²SCAN without spin–orbit coupling or phonons, as the bare bands' conductivity masses, averaged over each edge's carriers at 300 K", "program": "The DFT code and BoltzTraP2 26.3.1", "known_error": "We have no test on bands as narrow as its holes', whose masses depend strongly on the functional, and whose real carriers often hop as small polarons, while in our tests the electrons' masses of 12 semiconductors were 8% off HSE06's."}, "notes": ["A carrier's mass is the harmonic mean over directions.", "The distance to the next band is the least at one k-point, among the states within 0.1 eV of the edge.", "A density-of-states mass gives the effective density of states at 300 K, and can lie under the conductivity mass where a band isn't parabolic.", "Values are capped at 50 mₑ. A heavier mass is only rough, and the interpolation's noise can make it far too light.", "The remaining notes are on the crystal's structure and ground state.", "In a wide-gap oxide of Ti, V, Nb, Ta, Mo or W, the gap in r²SCAN is typically 0 to 15% below the measured edge of absorption, by our tests."], "structure": {"cell": {"a": 7.099, "b": 7.197, "c": 9.028, "beta": 90.75}, "sites": [["Ba", "2a", 0.1694, 0, 0.0663], ["Ba", "2a", 0.1725, 0.2166, 0.5733], ["Nb", "2a", 0.4757, 0.3561, 0.2517], ["P", "2a", 0.3025, 0.7186, 0.4269], ["P", "2a", 0.3052, 0.5054, 0.9273], ["O", "2a", 0.1778, 0.5785, 0.5026], ["O", "2a", 0.1783, 0.642, 0.0049], ["O", "2a", 0.1885, 0.8758, 0.359], ["O", "2a", 0.1927, 0.3457, 0.8616], ["O", "2a", 0.2401, 0.2838, 0.2681], ["O", "2a", 0.4302, 0.6032, 0.8093], ["O", "2a", 0.4334, 0.6238, 0.3103], ["O", "2a", 0.4526, 0.8018, 0.5382], ["O", "2a", 0.4598, 0.4262, 0.0373], ["F", "2a", 0.2422, 0.9468, 0.7714]], "relaxed_in": "r²SCAN", "starting_structure": "a calculated one from the Materials Project"}, "values": {"electron_mass_mₑ": 3.0, "electron_masses_by_direction_mₑ": {"along c": 1.8, "along b": 2.3, "along a": "over 50"}, "electron_density_of_states_mass_mₑ": 4.5, "effective_density_of_conduction_states_at_300_K_per_cm3": 2.4e+20, "conduction_bottom_at": "Γ", "distance_to_the_next_conduction_band_eV": 0.29, "hole_mass_mₑ": 8.2, "hole_masses_by_direction_mₑ": {"at 7° from [101]": 5.4, "along b": 8.5, "at 6° from [10−1]": 16}, "hole_density_of_states_mass_mₑ": 7.0, "effective_density_of_valence_states_at_300_K_per_cm3": 4.6e+20, "valence_top_at": "Γ", "distance_to_the_next_valence_band_eV": 0.0}, "ground_state": {"method": "r²SCAN", "program": "dft", "energy_above_hull_meV_per_atom": 0, "magnetic_order": "none"}, "notes_on_the_results": {"notes": ["Electrons, whose edge lies at Γ: 1.75 mₑ along c, 2.28 along b and 490 along a, with a harmonic mean of 2.97. Their density-of-states mass, with all bands and valleys, is 4.47 mₑ. At the edge's own wavevector, the next band lies 0.48 eV higher. Among the states within 0.1 eV of the edge, that vertical distance falls to about 0.29 eV."]}, "run_times": {"this_property": ["r²SCAN single point with band energies, 5 runs (30 atoms, 24 k-points): from 27 s (bands at 39 k-points) to 1.8 min (bands at 320 k-points) on 16 vCPUs (AMD EPYC), summing to 6.5 min.", "BoltzTraP2, band interpolation and Boltzmann transport (30 atoms, 10 bands, 538 irreducible k-points): 5 s on 4 vCPUs (AMD EPYC).", "Together these used 1.7 vCPU-hours."]}}